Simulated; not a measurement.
{"step": "CHC(CH)N* → CHCCH* + N*", "face": "CoSi₂(111)", "about": "Part of a network of reactions for the thermal atomic layer deposition of CoSi2 on itself. The slab was cut from the crystal at rev-vdW-DF2's lattice (a = 5.349 Å), and is 10.7 Å thick, with its lowest 50% of atoms held and Si outermost. In rev-vdW-DF2 it had the lowest surface energy of 18 endings of 9 low-index faces that aren't polar, each in its smallest cell, at chemical potentials midway between those of the film's equilibria with its two neighbouring solids. In rev-vdW-DF2's tests of this slab with Cl, CO and an adatom, a finer k-mesh than the energies' moved an energy of adsorption by up to 0.02 eV (1.6%), a wider cell (where the site was the same) by 0.01 eV (1.2%), and more held layers by 0.09 eV (7.5%), where the percentages are of those energies' mean size.", "method": "Plane-wave PAW DFT in our DFT code. rev-vdW-DF2 made the structures and vibrations, from starts that learned potentials proposed, and r²SCAN+rVV10, optB88-vdW and RPBE are single points on those structures. optB88-vdW is close kin to rev-vdW-DF2, so their agreement shows little, and RPBE has no dispersion, so it binds large fragments too weakly. A star marks what is adsorbed. Each fragment is alone in its cell on a clean face, where a film that grows is crowded and rough. Energies are electronic, with no zero-point energy unless they say so. The slab is Co36Si72, with its lowest 54 atoms held, in a cell of 1.12 nm² by 27.5 Å, with a dipole correction. Its k-mesh is 2×2 shifted for structures and 3×3 shifted for energies, which are extrapolated from a Gaussian smearing of 0.2 eV. Each energy had a search for lower electronic states. rev-vdW-DF2's also tested for a magnet, and the other methods have spin only where it found one. Wavenumbers are with the slab held still, so by the reduced mass the stretch of a bond to one of its atoms is too low, by up to about half where that atom is much the lighter. Reactants and products are each at their lowest found, and apart, from runs that aren't among those timed here. Atoms count as bonded within 1.22 times the sum of their covalent radii plus 0.1 Å, and hollows of different stacking aren't told apart.", "search": "The learned potential PET-MAD began 18 scans and 40 guesses with the bonds half made, and refined the lowest, which it also tried at 24 other places. Another learned potential climbed from 32 copies of the lowest tops. DFT tried 1 of the lowest paths, and a lower one may exist. Moves between sites and conformers are taken to be faster than the step. One calculator jumped between all these structures, which is the likely cause of any warning on its trajectory's energy.", "known_errors": ["Against 15 barriers of small molecules on Ru, Rh, Ir and NiAl, derived from measurements (three are those of functionals that match molecular beams, one of them RPBE), the mean absolute error was 0.41 eV (46% of the mean size) in rev-vdW-DF2, 0.50 (55%) in r²SCAN+rVV10, 0.35 (39%) in optB88-vdW and 0.16 (18%) in RPBE. On average rev-vdW-DF2 put the 7 from the gas 0.56 eV (77%) too low, the 5 splittings on the surface 0.29 eV (31%) too low and the 3 recombinations 0.28 eV (22%) too high. In rev-vdW-DF2, 29 differences between them of over 0.2 eV (0.87 on average) were 58% off, and 86% had the right sign. So rev-vdW-DF2 missed our pass mark (0.2 eV and 25%, with differences under 50% off and 85% right in sign). RPBE met it. Trends between faces are barely tested. No measured case had a halogen, a precursor or a large ligand, or was on Mo or a silicide.", "A random 162 steps were searched again on PET-MAD alone, about three times as hard and from another seed. In rev-vdW-DF2 its top was over 0.1 eV lower (about 14% of a typical barrier) in 24, and that much higher in 11. Only 10 of the lower ones were converged saddles that lead to the products, and those were at most 0.5 eV lower.", "As a test of the program alone, VASP made r²SCAN+rVV10 single points on the same structures for 1099 steps of smaller fragments without spin. Its barriers differed from our DFT code's by a mean 0.004 eV (0.6% of their mean size), and by at most 0.03."], "outcome": "The top is a saddle that was converged on DFT's forces, with a negative curvature along its mode. DFT relaxations from its two sides gave the structures before and after it. Those could stop at 0.05 eV/Å, so either may be a shelf and no true minimum.", "top_above_the_reactants_eV": {"rev-vdW-DF2": 1.75, "r²SCAN+rVV10": 1.79, "optB88-vdW": 1.62, "RPBE": 1.82, "range": "0.20 eV, 11% of their mean size (0.17 eV without RPBE)"}, "reaction_energy_eV": {"rev-vdW-DF2": 1.11, "r²SCAN+rVV10": 0.98, "optB88-vdW": 1.02, "RPBE": 1.17, "range": "0.19 eV, 18% of their mean size (0.13 eV without RPBE)", "signs": "agree"}, "rates": {"about": "By transition-state theory, at kT/h over the highest in free energy of the top and the two sides, with no tunnelling, diffusion or count of equivalent paths. Where two fragments meet, a constant is per site, and is to be multiplied by both coverages. The adsorbate's atoms vibrate harmonically on a rigid slab, with imaginary modes and those under 50 cm⁻¹ raised to that, which understates the entropy of what is loosely bound.", "°C": [200, 300, 400], "forward": {"rev-vdW-DF2_zero_point_change_to_the_top_eV": -0.08, "rev-vdW-DF2_prefactor_over_the_top_at_300_°C_per_s": "2.6e+13", "log10_rate_constant_per_s": {"rev-vdW-DF2": [-4.5, -1.3, 1.0], "r²SCAN+rVV10": [-4.9, -1.7, 0.7], "optB88-vdW": [-3.1, -0.2, 1.9], "RPBE": [-5.3, -1.9, 0.4], "range": [2.2, 1.7, 1.5], "range_without_RPBE": [1.8, 1.5, 1.2]}}, "backward": {"rev-vdW-DF2_zero_point_change_to_the_top_eV": -0.02, "rev-vdW-DF2_prefactor_over_the_top_at_300_°C_per_s": "5.0e+12", "log10_rate_constant_per_s": {"rev-vdW-DF2": [6.1, 7.3, 8.1], "r²SCAN+rVV10": [4.3, 5.7, 6.8], "optB88-vdW": [6.5, 7.6, 8.4], "RPBE": [5.9, 7.1, 8.0], "range": [2.2, 1.9, 1.6], "range_without_RPBE": [2.2, 1.9, 1.6]}}}, "in_rev-vdW-DF2": {"apart": {"CHC(CH)N*": "C to 1 Co and 1 Si (×2); N to 1 Co and 1 Si", "CHCCH*": "C to 1 Co and 1 Si (×2); C to 1 Si", "N*": "N to 2 Co and 2 Si"}, "along_the_path": {"before": {"eV_against_the_top_on_the_structures_mesh": -0.69, "parting_C3–N6_Å": 1.48, "bonded": "C to 1 Co and 1 Si; C to 1 Si (×2); N to 2 Co and 2 Si"}, "top": {"eV_against_the_top_on_the_structures_mesh": 0.0, "parting_C3–N6_Å": 2.06, "bonded": "C to 1 Co and 1 Si; C to 1 Si (×2); N to 2 Co and 2 Si"}, "after": {"eV_against_the_top_on_the_structures_mesh": -0.56, "parting_C3–N6_Å": 2.72, "bonded": "C to 1 Co and 1 Si; C to 1 Si; N to 2 Co and 2 Si"}}, "at_the_top": {"bonds_to_the_slab_Å": {"C1–Si(s)": [1.88], "C1–Co(s)": [2.12], "C3–Si(s)": [2.38], "C4–Si(s)": [1.88], "N6–Si(s)": [1.75, 1.75], "N6–Co(s)": [1.97, 2.0]}, "own_bonds_Å": {"C1–H2": 1.1, "C1–C3": 1.38, "C3–C4": 1.32, "C4–H5": 1.09}, "bader_charge_e": -3.2, "bader_charges_e": {"C1": -0.72, "H2": 0.07, "C3": -0.19, "C4": -0.59, "H5": 0.1, "N6": -1.87}, "work_function_eV": {"clean": 5.15, "with_it": 4.66}, "d_band_centre_of_the_bonded_atoms_when_clean_eV": -1.26, "largest_move_of_a_slab_atom_Å": 0.79, "wavenumbers_cm-1": "413i 143 271 304 326 443 479 559 581 644 726 840 944 1011 1120 1631 2985 3140", "structure_Å": "C1 0.00 0.00 1.35; H2 -0.54 -0.76 1.94; C3 -0.21 1.32 1.68; C4 -0.72 2.43 2.21; H5 -0.97 2.65 3.24; N6 0.18 2.17 -0.15; Co(s) -0.84 0.50 -0.53; Si(s) 1.28 -0.62 0.12; Si(s) -1.01 3.25 0.54; Si(s) 1.22 1.56 -1.43; Co(s) 1.12 3.84 -0.62"}}, "notes_on_the_results": {"doubts": ["N* moves an atom of the slab by 0.81 Å, so it doesn't simply lie on the face as that was cut.", "The top moves an atom of the slab by 0.79 Å, so it doesn't simply lie on the face as that was cut."]}, "run_times": ["a search for a fragment's poses with the learned potential PET-MAD (114 atoms): 558 s on 16 vCPUs (AMD EPYC).", "a search for a step's saddles with the learned potential PET-MAD (114 atoms): 591 s on 16 vCPUs (AMD EPYC).", "rev-vdW-DF2 search for a saddle and its ends in our DFT code, with the learned potential PET-MAD choosing the steps (114 atoms): 606 s on 16 vCPUs (AMD EPYC).", "rev-vdW-DF2 relaxation of a slab in our DFT code (108 atoms): 32 s on 16 vCPUs (AMD EPYC).", "rev-vdW-DF2 single point on a slab in our DFT code, with a search for lower electronic states, 3 runs (108 to 114 atoms): 19 to 291 s each on 16 vCPUs (AMD EPYC).", "r²SCAN+rVV10 single point on a slab in our DFT code, with a search for lower electronic states, 2 runs (108 to 114 atoms): 115 to 156 s each on 16 vCPUs (AMD EPYC).", "optB88-vdW single point on a slab in our DFT code, with a search for lower electronic states, 2 runs (108 to 114 atoms): 45 to 65 s each on 16 vCPUs (AMD EPYC).", "RPBE single point on a slab in our DFT code, with a search for lower electronic states, 2 runs (108 to 114 atoms): 34 to 53 s each on 16 vCPUs (AMD EPYC).", "searches for saddles and their ends with a learned potential, and not DFT (114 atoms): 23 s on one shared H100.", "rev-vdW-DF2 force constants of an adsorbate by finite differences in our DFT code (114 atoms): 673 s on 16 vCPUs (AMD EPYC)."]}